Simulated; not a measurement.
{"subject": "A step of wet etching: the Si–Ge bond of Si(GeH₃)(OH)₂–GeH₃, attacked in water by HF, with 1 further water molecule", "context": "The cluster is a free molecule that stands for one site of SiGe, with no lattice to hold it. The etchant is met in dilute HF. Clusters and etchants are crossed systematically, so this needn't be a workable etch, and one step's rate isn't a film's etch rate.", "cluster_smiles": "O[Si:1](O)([GeH3])[GeH3:2]", "etchant_smiles": "[FH:3]", "numbered_atoms": "1 is the centre, 2 leaves it, and 3 or an atom like it attacks. Protons on N, O, S and halogens are free to move, so the names are of the starting forms.", "total_charge": 0, "method": {"search": "A learned potential (OrbMol-v2), with a correction for the solvent that we fitted to DFT, searched at random for the complexes, intermediates and saddles, with protons passing directly or by way of the other molecules. It kept only paths on which the named etchant breaks the named bond, though a water may bind the centre too, and which leave the cluster's other bonds whole. So an attack by another of the molecules, on another bond or on a capping group may be faster. Most of that search ran on a quicker network that we taught to copy the potential, which then refined the lowest. All structures are closed shells, so no path by way of radicals, or of the solid's own electrons and holes, was searched.", "structures_and_vibrations": "B3LYP-D4 in PySCF, in a C-PCM continuum of water with SMD's radii (but at least 2 Å for metals), then converged the lowest candidates, followed each saddle downhill to both its ends by relaxations in short steps, and gave the vibrations, by differences of its forces. Its basis is def2-SVP on H to F, and def2-TZVP on heavier atoms without the main groups' f functions, with diffuse functions on N, chalcogens and halogens. Every structure, vibration and energy here is from DFT or beyond. ", "energies": "Final energies are single points by PySCF, in the def2-TZVPD basis with density fitting, in SMD's continuum of water at 25 °C, with SMD18's radii for Br and I and at least 2 Å for each metal. Elements past Kr have def2's scalar-relativistic core potentials, and there is no other relativity, no spin–orbit coupling and no counterpoise correction. The second continuum is C-PCM, with 1.2 times the van der Waals radii (1.32 Å for H, and at least 2.4 Å for metals) and no surface tensions. The values in a vacuum are on the same structures. There most ions with two or more negative charges don't bind their last electrons, which only the basis holds in. CCSD(T) is a composite estimate of its basis limit in a vacuum, with ωB97M-V's solvation energy added: Hartree–Fock in quadruple zeta, MP2's correlation extrapolated from triple and quadruple zeta (both by PySCF), and Psi4's DLPNO-CCSD(T) less its local MP2 in triple zeta, with its normal cut-offs, but for a tight one on pairs and looser ones on triples. The bases are jun-cc-pV(n+d)Z for H, B to F and Al to Cl, cc-pwCVnZ for the d block, and aug-cc-pwCVnZ less its highest diffuse shell for the heavier p block, with core potentials from Cu on. The d block's outer cores and the heavier p block's d shells are correlated, and other cores are frozen. On 14 small reactions of ours, the local approximation was 0.014 eV (0.6% of their mean size) from canonical CCSD(T) on average, and at most 0.04 eV (3%), and bound every complex a little too weakly.", "charges_and_bond_orders": "Charges, Wiberg's bond orders (both in intrinsic atomic orbitals) and frontier levels are ωB97M-V's in SMD. Atoms are numbered by their lines in that point's own structure, and angles are in degrees.", "free_energies": "A free energy adds to each method's energy the zero-point and thermal terms of a rigid rotor and harmonic oscillator, with Grimme's free-rotor entropy for soft modes, at 1 mol/L. Each state is the lowest arrangement that was found for it, with no symmetry number or entropy of conformers, so values are for one bond. Changes of conformer and of hydrogen bonds, the moves of protons away from an intermediate's centre or within the reactants' and products' complexes, and a metal's uptake of water are all taken to be fast.", "barriers_and_rates": "The barrier is the largest rise in free energy along the path, from the separate reactants, their complex, or any intermediate that is reached before that rise's top. B3LYP-D4, with estimated thermal terms, judges which minima off the path are so reached. But where such a minimum seemed deep enough to raise the barrier, and its way in lay within about 30 kJ/mol of that top, ωB97M-V at 25 °C settles it for all methods. Every method's barrier is along the path that is lowest by ωB97M-V, which needn't be its own lowest. Rates are Eyring's, with no tunnelling or recrossing. The continuum is that of pure water at 25 °C at every temperature, which is a rough stand-in for a hot or concentrated bath, and its own entropy is counted in the energy. Bringing molecules together costs a gas's entropy here, so a barrier from the separate reactants probably grows too fast with temperature, by roughly 15 kJ/mol in 100 K, and these rates give no reliable activation energy."}, "known_errors": "These calculations missed their check against measurements, in every method. On 31 measured rates of molecules in water, ωB97M-V's barriers are 13 kJ/mol (17%) off on average, which is over a hundredfold in rate. It orders 49 of 53 clearly different pairs of molecules' rates rightly, but its differences are about as far off as the measured ones are large. Against 19 etch rates of Si, Ge and their compounds, each taken as one site's barrier, it's 27 kJ/mol (30%) off, and orders only 16 of 21 clear pairs rightly, so it doesn't predict selectivities. Its 22 activation energies are 30 kJ/mol (51%) too low on average. No molecule tested an oxidation, fluoride's attack on Si, or any bond of Si or Ge but Si–O, and nothing tested HfO₂, ZrO₂, a low-k film or any III–V compound but AlN. For bonds of Ge, ωB97M-V rightly makes SiGe slower than Si in TMAH, but with a barrier 40 kJ/mol (46%) too high. That of Ge in H₂O₂ is 57 (83%) too high, which wrongly makes it slower than Si there, though it really etches far faster. In our own tests, three new searches in place of the one, with an earlier and less thorough way of following them up, moved 102 barriers by 4 kJ/mol (6%) on average, 13 of them by over 10, and by at most 26. Converging and vibrating the structures again in a triple-zeta basis on every atom moved 21 smaller cases' barriers by 1.2 kJ/mol (1.4%) on average, and by at most 4. The forces leave out the grid's response. Adding it, on a finer grid, moved 34 structures' free energies by 0.3 kJ/mol on average (0.4% of a typical barrier), and by at most 3.", "separate_reactants": {"about": "The zero of every level is the cluster alone at 1 mol/L, and the etchant together with its waters at 1 mol/L, each in the continuum.", "cluster": {"centre": "Si2", "centre's_charge": 1.14, "centre's_neighbours": [{"atoms": "Si2–Ge5", "group": "GeH₃, which leaves", "length_ang": 2.399, "bond_order": 0.91, "charge": 0.15}, {"atoms": "Si2–O1", "group": "OH", "length_ang": 1.664, "bond_order": 0.75, "charge": -0.91, "hydrogen_bonds_accepted": 0, "angle_from_the_leaving_atom": 110}, {"atoms": "Si2–O3", "group": "OH", "length_ang": 1.664, "bond_order": 0.75, "charge": -0.91, "hydrogen_bonds_accepted": 0, "angle_from_the_leaving_atom": 110}, {"atoms": "Si2–Ge4", "group": "GeH₃", "length_ang": 2.386, "bond_order": 0.94, "charge": 0.19, "angle_from_the_leaving_atom": 115}], "highest_filled_eV": -9.09, "lowest_empty_eV": 0.843}, "etchant_with_its_waters": {"molecules": "HF + H₂O", "highest_filled_eV": -12.33}}, "mechanism": "associative: the centre takes a new group, and the bond breaks afterwards", "lowest_path_found": [{"point": "the reactants' complex", "molecules": "Ge₂SiH₈O₂ + HF + H₂O", "free_energy_at_25_C_kJ_per_mol": {"ωB97M-V": 21.9, "PBE0-D3(BJ)": 18.4, "r²SCAN-D4": 16.0, "LC-ωPBE-D3(BJ)": 23.2, "ωB97M-V in C-PCM": 23.1}, "energy_without_thermal_terms_by_ωB97M-V_kJ_per_mol": -28.1, "centre": "Si2", "centre's_charge": 1.12, "centre's_neighbours": [{"atoms": "Si2–Ge5", "group": "GeH₃, which leaves", "length_ang": 2.391, "bond_order": 0.94, "charge": 0.19}, {"atoms": "Si2–O1", "group": "OH", "length_ang": 1.68, "bond_order": 0.72, "charge": -0.87, "hydrogen_bonds_accepted": 1, "angle_from_the_leaving_atom": 111}, {"atoms": "Si2–O3", "group": "OH", "length_ang": 1.657, "bond_order": 0.77, "charge": -0.91, "hydrogen_bonds_accepted": 0, "angle_from_the_leaving_atom": 106}, {"atoms": "Si2–Ge4", "group": "GeH₃", "length_ang": 2.394, "bond_order": 0.92, "charge": 0.17, "angle_from_the_leaving_atom": 115}]}, {"point": "saddle 1", "what": "Between the two ends of its descents, Si2–F6 forms, H16 moves from F6 to O7 and H17 moves from O7 to O1.", "unstable_mode_per_cm": "141i", "that_mode_mostly_changes": ["F6–H16", "O1–H17", "Si2–F6"], "free_energy_at_25_C_kJ_per_mol": {"ωB97M-V": 78.7, "PBE0-D3(BJ)": 83.1, "r²SCAN-D4": 72.4, "LC-ωPBE-D3(BJ)": 84.4, "ωB97M-V in C-PCM": 83.2}, "energy_without_thermal_terms_by_ωB97M-V_kJ_per_mol": 24.3, "centre": "Si2", "centre's_charge": 1.19, "centre's_neighbours": [{"atoms": "Si2–Ge5", "group": "GeH₃, which leaves", "length_ang": 2.392, "bond_order": 0.91, "charge": 0.16}, {"atoms": "Si2–O1", "group": "OH", "length_ang": 1.731, "bond_order": 0.62, "charge": -0.82, "hydrogen_bonds_accepted": 1, "angle_from_the_leaving_atom": 117}, {"atoms": "Si2–O3", "group": "OH", "length_ang": 1.734, "bond_order": 0.63, "charge": -0.95, "hydrogen_bonds_accepted": 0, "angle_from_the_leaving_atom": 95}, {"atoms": "Si2–Ge4", "group": "GeH₃", "length_ang": 2.397, "bond_order": 0.9, "charge": 0.15, "angle_from_the_leaving_atom": 124}, {"atoms": "Si2–F6", "group": "F", "length_ang": 1.949, "bond_order": 0.31, "charge": -0.65, "hydrogen_bonds_accepted": 1, "angle_from_the_leaving_atom": 83}], "other_changing_bonds": [{"atoms": "O1–H17", "length_ang": 1.408, "bond_order": 0.25}, {"atoms": "F6–H16", "length_ang": 1.555, "bond_order": 0.14}, {"atoms": "O7–H17", "length_ang": 1.075, "bond_order": 0.56}]}, {"point": "intermediate 1", "what": "an adduct", "molecules": "Ge₂SiH₉O₂F + H₂O", "free_energy_at_25_C_kJ_per_mol": {"ωB97M-V": 52.4, "PBE0-D3(BJ)": 59.1, "r²SCAN-D4": 50.9, "LC-ωPBE-D3(BJ)": 58.8, "ωB97M-V in C-PCM": 55.0}, "energy_without_thermal_terms_by_ωB97M-V_kJ_per_mol": 4.2, "centre": "Si2", "centre's_charge": 1.22, "centre's_neighbours": [{"atoms": "Si2–Ge5", "group": "GeH₃, which leaves", "length_ang": 2.397, "bond_order": 0.91, "charge": 0.16}, {"atoms": "Si2–O1", "group": "OH₂", "length_ang": 1.815, "bond_order": 0.49, "charge": -0.68, "hydrogen_bonds_accepted": 0, "angle_from_the_leaving_atom": 118}, {"atoms": "Si2–O3", "group": "OH", "length_ang": 1.741, "bond_order": 0.61, "charge": -0.95, "hydrogen_bonds_accepted": 0, "angle_from_the_leaving_atom": 93}, {"atoms": "Si2–Ge4", "group": "GeH₃", "length_ang": 2.405, "bond_order": 0.9, "charge": 0.14, "angle_from_the_leaving_atom": 125}, {"atoms": "Si2–F6", "group": "F", "length_ang": 1.756, "bond_order": 0.44, "charge": -0.66, "hydrogen_bonds_accepted": 0, "angle_from_the_leaving_atom": 89}], "imaginary_modes_counted_as_real_per_cm": ["64i"]}, {"point": "saddle 2", "what": "Between the two ends of its descents, Si2–Ge5 breaks and H18 moves from O3 to Ge5.", "unstable_mode_per_cm": "67i", "that_mode_mostly_changes": ["Si2–Ge5", "Ge5–H18"], "free_energy_at_25_C_kJ_per_mol": {"ωB97M-V": 71.7, "PBE0-D3(BJ)": 78.4, "r²SCAN-D4": 67.4, "LC-ωPBE-D3(BJ)": 93.8, "ωB97M-V in C-PCM": 85.1}, "energy_without_thermal_terms_by_ωB97M-V_kJ_per_mol": 30.2, "centre": "Si2", "centre's_charge": 1.56, "centre's_neighbours": [{"atoms": "Si2–Ge5", "group": "GeH₃, which leaves", "length_ang": 3.324, "bond_order": 0.18, "charge": -0.38}, {"atoms": "Si2–O1", "group": "OH", "length_ang": 1.643, "bond_order": 0.76, "charge": -0.9, "hydrogen_bonds_accepted": 0, "angle_from_the_leaving_atom": 81}, {"atoms": "Si2–O3", "group": "OH", "length_ang": 1.683, "bond_order": 0.65, "charge": -0.82, "hydrogen_bonds_accepted": 1, "angle_from_the_leaving_atom": 77}, {"atoms": "Si2–Ge4", "group": "GeH₃", "length_ang": 2.374, "bond_order": 0.92, "charge": 0.17, "angle_from_the_leaving_atom": 80}, {"atoms": "Si2–F6", "group": "F", "length_ang": 1.635, "bond_order": 0.59, "charge": -0.6, "hydrogen_bonds_accepted": 0, "angle_from_the_leaving_atom": 174}], "other_changing_bonds": [{"atoms": "Ge5–H18", "length_ang": 2.685, "bond_order": 0.04}]}, {"point": "the products' complex", "molecules": "GeSiH₅O₂F + GeH₄ + H₂O", "free_energy_at_25_C_kJ_per_mol": {"ωB97M-V": -103.9, "PBE0-D3(BJ)": -86.5, "r²SCAN-D4": -100.8, "LC-ωPBE-D3(BJ)": -94.0, "ωB97M-V in C-PCM": -97.8}, "energy_without_thermal_terms_by_ωB97M-V_kJ_per_mol": -141.5, "centre": "Si2", "centre's_charge": 1.63, "centre's_neighbours": [{"atoms": "Si2–Ge5", "group": "GeH₄, which leaves", "length_ang": 4.204, "bond_order": 0, "charge": 0.39}, {"atoms": "Si2–O1", "group": "OH", "length_ang": 1.642, "bond_order": 0.75, "charge": -0.91, "hydrogen_bonds_accepted": 0}, {"atoms": "Si2–O3", "group": "OH", "length_ang": 1.624, "bond_order": 0.8, "charge": -0.93, "hydrogen_bonds_accepted": 0}, {"atoms": "Si2–Ge4", "group": "GeH₃", "length_ang": 2.382, "bond_order": 0.9, "charge": 0.13}, {"atoms": "Si2–F6", "group": "F", "length_ang": 1.626, "bond_order": 0.6, "charge": -0.59, "hydrogen_bonds_accepted": 0}], "imaginary_modes_counted_as_real_per_cm": ["18i"]}], "barrier": {"at_25_C_kJ_per_mol": {"ωB97M-V": 78.7, "PBE0-D3(BJ)": 83.1, "r²SCAN-D4": 72.4, "LC-ωPBE-D3(BJ)": 93.8, "ωB97M-V in C-PCM": 85.1}, "range_over_the_methods_kJ_per_mol": 21.4, "that_range_as_percent_of_ωB97M-V's_barrier": 27, "by_ωB97M-V_it_runs": "from the separate reactants to saddle 1", "its_parts_by_ωB97M-V_kJ_per_mol": {"energy_in_a_vacuum": 22.8, "the_continuum": 1.4, "zero_point_energy": 7.3, "thermal_enthalpy": -2.8, "minus_T_times_entropy": 49.9}, "the_same_rise_by_the_structures'_B3LYP-D4_kJ_per_mol": 88.3}, "rates": [{"celsius": 25, "barrier_by_ωB97M-V_kJ_per_mol": 78.7, "log10_of_the_rate_per_second_with_1_mol_per_L_of_etchant": {"ωB97M-V": -1.0, "PBE0-D3(BJ)": -1.8, "r²SCAN-D4": 0.1, "LC-ωPBE-D3(BJ)": -3.6, "ωB97M-V in C-PCM": -2.1}, "log10_of_the_dilute_rate_constant_from_the_separate_reactants_by_ωB97M-V_L_per_mol_s": -1.0}, {"celsius": 80, "barrier_by_ωB97M-V_kJ_per_mol": 88.1, "log10_of_the_rate_per_second_with_1_mol_per_L_of_etchant": {"ωB97M-V": -0.2, "PBE0-D3(BJ)": -0.8, "r²SCAN-D4": 0.8, "LC-ωPBE-D3(BJ)": -2.2, "ωB97M-V in C-PCM": -0.9}}], "net_reaction": {"about": "That bond's reaction with the neutral reagent, between separate molecules in the continuum with no explicit water, each at 1 mol/L but for water, which is pure. Against eight measured equilibria, ωB97M-V's net reactions are 28 kJ/mol (109%) too favourable for the four in which HF replaces a borate's OH, and 6 (47%) off on average for the rest. Against the NBS tables (Wagman et al., J. Phys. Chem. Ref. Data 11, Suppl. 2, 1982), ωB97M-V in SMD hydrates a lone HF 14 kJ/mol (43%) too weakly, and a water 4 kJ/mol (16%) too strongly, which by itself makes the side with HF too high.", "smiles": "F + O[Si](O)([GeH3])[GeH3] >> O[Si](O)(F)[GeH3] + [GeH4]", "free_energy_at_25_C_kJ_per_mol": {"ωB97M-V": -146.1, "PBE0-D3(BJ)": -128.3, "r²SCAN-D4": -145.7, "LC-ωPBE-D3(BJ)": -135.7, "CCSD(T)": -141.7, "ωB97M-V in C-PCM": -146.4}, "energy_without_thermal_terms_by_ωB97M-V_kJ_per_mol": -138.9}, "other_saddles_or_held_points": {"about": "These are the structures' own B3LYP-D4 energies, with no thermal terms, above the reactants' complex. None is on the paths above.", "list": [{"between": ["intermediate 1", "an intermediate with the bond broken and a new group on the centre"], "is_a_saddle": true, "energy_kJ_per_mol": 76.9, "changing_bonds_ang": ["Si–Ge 3.16", "O–H 1.42", "O–H 1.06"]}, {"between": ["the products' complex", "an intermediate with the bond broken and a new group on the centre"], "is_a_saddle": true, "energy_kJ_per_mol": 93.2, "changing_bonds_ang": ["O–H 1.44", "Ge–H 4.35", "O–H 1.06"]}]}, "starts_in_the_search": 10378, "series": ["Si–GeH₃, with OH or GeH₃ on the centre, in which what changes is the number of GeH₃ groups on the centre", "Si(GeH₃)–GeH₃, with H or OH on the centre, in which what changes is the number of OH groups on the centre", "Si(GeH₃)–GeH₃, with OH or F on the centre, in which what changes is the number of F groups on the centre", "M(OH)₂ with two M′H₃ groups, one of which leaves, in which what changes is the elements M and M′", "Si(GeH₃)(OH)₂–GeH₃ with each etchant"], "structures_ang": {"the separate cluster": ["O -1.335 -1.035 1.150", "Si -0.541 0.064 0.185", "O -1.574 1.255 -0.349", "Ge 1.015 1.164 1.622", "Ge 0.428 -1.064 -1.697", "H -1.884 -1.717 0.731", "H -2.167 1.060 -1.092", "H 0.290 1.842 2.804", "H 2.030 0.153 2.190", "H 1.793 2.245 0.845", "H 1.190 -0.071 -2.600", "H 1.421 -2.152 -1.238", "H -0.665 -1.744 -2.552"], "the reactants' complex": ["O 1.376 -0.030 -0.517", "Si 0.018 0.688 0.163", "O -1.128 0.948 -1.006", "Ge -0.716 -0.940 1.758", "Ge 0.550 2.839 1.059", "F -1.606 -1.459 -2.317", "O 0.635 -2.292 -1.895", "H 1.959 0.512 -1.074", "H -1.444 0.163 -1.502", "H -0.976 -2.300 1.075", "H 0.347 -1.148 2.856", "H -2.023 -0.483 2.436", "H 1.592 2.698 2.187", "H -0.709 3.512 1.641", "H 1.136 3.757 -0.035", "H -0.685 -1.857 -2.154", "H 0.627 -3.055 -1.295", "H 1.047 -1.554 -1.381"], "saddle 1": ["O 0.762 1.377 0.333", "Si -0.438 0.130 0.328", "O -1.366 0.791 1.634", "Ge -2.065 0.294 -1.425", "Ge 0.107 -1.894 1.481", "F 0.672 -0.637 -1.079", "O 2.653 0.820 -1.092", "H 0.693 2.015 1.060", "H -1.887 1.582 1.430", "H -1.504 1.017 -2.674", "H -2.521 -1.106 -1.905", "H -3.351 1.053 -1.008", "H -0.447 -1.983 2.925", "H -0.427 -3.135 0.726", "H 1.642 -2.081 1.578", "H 2.061 0.023 -1.309", "H 1.971 1.242 -0.378", "H 3.444 0.491 -0.625"], "intermediate 1": ["O 0.851 1.186 0.257", "Si -0.461 -0.068 0.260", "O -1.242 0.830 1.531", "Ge -2.164 0.207 -1.415", "Ge -0.169 -2.009 1.637", "F 0.558 -0.826 -0.952", "O 3.097 1.156 -0.920", "H 0.857 1.866 0.952", "H -1.683 1.652 1.267", "H -1.594 0.789 -2.733", "H -2.803 -1.153 -1.794", "H -3.329 1.132 -0.982", "H -0.864 -1.944 3.018", "H -0.701 -3.281 0.931", "H 1.335 -2.276 1.903", "H 3.008 1.306 -1.876", "H 1.755 1.134 -0.243", "H 3.548 0.299 -0.842"], "saddle 2": ["O 1.407 0.902 -1.511", "Si 0.650 0.770 -0.059", "O -1.029 0.705 -0.157", "Ge 1.677 -0.521 1.650", "Ge 0.104 -2.300 -1.210", "F 0.753 2.324 0.438", "O -2.753 2.352 0.431", "H 1.492 0.084 -2.027", "H -2.559 3.204 -0.008", "H 0.599 -1.330 2.393", "H 2.409 0.386 2.668", "H 2.698 -1.486 1.026", "H 1.207 -2.491 -2.349", "H -1.088 -2.973 -2.028", "H 0.497 -3.601 -0.381", "H -1.981 1.635 0.176", "H -2.735 2.515 1.394", "H -1.348 -0.175 -0.446"], "the products' complex": ["O 1.410 -0.399 2.413", "Si 1.150 0.756 1.275", "O -0.425 1.153 1.246", "Ge 2.062 0.267 -0.870", "Ge -1.776 -1.938 -0.087", "F 1.986 2.003 1.899", "O -1.548 1.889 -1.059", "H 0.939 -1.243 2.325", "H -1.779 1.056 -1.502", "H 3.601 0.275 -0.802", "H 1.604 1.323 -1.895", "H 1.593 -1.119 -1.344", "H -2.369 -3.295 -0.512", "H -2.829 -1.142 0.701", "H -0.540 -2.179 0.798", "H -0.843 1.453 0.390", "H -0.877 2.290 -1.636", "H -1.361 -1.150 -1.340"]}, "run_times": ["search by a learned potential (OrbMol-v2) plus a model of solvation, 2 runs (13 to 18 atoms): 92 to 1,436 s each on 16 vCPUs (AMD EPYC, Intel Xeon).", "convergence of saddles, with the descents to their ends, by B3LYP-D4 in C-PCM water, in PySCF, 4 runs (18 atoms): 476 to 718 s each on 8 vCPUs (AMD EPYC, Intel Xeon).", "relaxation of the lowest candidates by B3LYP-D4 in C-PCM water, in PySCF, 4 runs (18 atoms): 60 to 402 s each on 8 vCPUs (AMD EPYC).", "vibrations by B3LYP-D4 in C-PCM water, in PySCF, 6 runs (13 to 18 atoms): 135 to 408 s each on 16 vCPUs (AMD EPYC, Intel Xeon).", "def2-TZVPD single points in PySCF, in four functionals in SMD water, and in ωB97M-V also in C-PCM and a vacuum, 12 runs (2 to 18 atoms): 11 to 417 s each on 4 vCPUs (AMD EPYC, Intel Xeon).", "relaxation of the lowest candidates by B3LYP-D4 in C-PCM water, in PySCF, 5 runs (2 to 13 atoms): 12 to 197 s each on 4 vCPUs (AMD EPYC, Intel Xeon).", "search by a learned potential (OrbMol-v2) plus a model of solvation, 4 runs (2 to 10 atoms): 11 to 243 s each on 4 vCPUs (AMD EPYC).", "vibrations by B3LYP-D4 in C-PCM water, in PySCF, 4 runs (2 to 10 atoms): 7 to 152 s each on 4 vCPUs (AMD EPYC, Intel Xeon)."]}